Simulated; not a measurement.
{"formula": "MgAg4Ga3", "space_group": "C2/m", "property": "relaxed structure and formation energy", "method": {"name": "r²SCAN", "program": "dft", "known_error": "On alloys and other crystals with few anions or none in our tests, it missed measured formation enthalpies by 0.05 eV per atom and volumes by 1.5% on average. Its competing phases and elements may have used any of our builds. Put on one zero, their energies agreed within 0.13 meV per atom in nine of ten, but about one magnetic run in fifty ended in another state."}, "notes": ["A learned potential took the relaxation's first steps, and DFT finished it. No distortion of lower symmetry was looked for, except any that an order of spins or orbitals brings, so the crystal may be unstable against one.", "The hull is built from a list of measured and predicted phases of these elements, in the same method. Most of those were relaxed by a learned potential and then loosely by DFT, which in a few left the potential's cell as it was.", "In our tests the cohesive energies of 22 transition metals missed by 0.4 eV per atom on average, and a compound carries its elements' errors in proportion.", "The states at the Fermi level are averaged over about 0.1 eV.", "A label such as Ag1 counts that element's sites, in the structure's order.", "The formation energy is relative to hcp Mg, fcc Ag and α-Ga.", "Our list of phases has no other structure of this formula, so none was compared."], "values": {"formation_energy_eV_per_atom": -0.011, "energy_above_hull_meV_per_atom": 58, "cohesive_energy_eV_per_atom": 2.72, "band_gap_eV": 0.0, "states_at_fermi_level_per_eV_per_atom": 0.29, "unenhanced_sommerfeld_coefficient_mJ_per_K2_per_mol_of_atoms": 0.67, "density_g_per_cm3": 7.99, "volume_Å3_per_atom": 17.28, "magnetic_order": "none", "dimensions_of_bonding": 3, "is_polar": false, "nearest_neighbours_Å": {"Ag–Ga": 2.75, "Mg–Ag": 2.83}, "neighbours": {"Mg": "6 Ag (2 at 2.83 and 4 at 2.88 Å), 4 Ga at 2.93 Å and 2 Mg at 3.04 Å [cuboctahedron]", "Ag1": "5 Ga (1 at 2.75, 2 at 2.86 and 2 at 2.89 Å), 1 Mg at 2.83 Å and 6 Ag (2 at 2.92, 2 at 2.94 and 2 at 3.04 Å) [anticuboctahedron]", "Ag2": "4 Ga (1 at 2.78, 1 at 2.81 and 2 at 2.83 Å), 2 Mg at 2.88 Å and 6 Ag (2 at 2.92, 2 at 2.94 and 2 at 3.04 Å) [anticuboctahedron]", "Ga1": "6 Ag (2 at 2.81 and 4 at 2.89 Å), 4 Mg at 2.93 Å and 2 Ga at 3.04 Å [cuboctahedron]", "Ga2": "6 Ag at 2.75 to 2.86 Å and 6 Ga (2 at 2.92, 2 at 2.94 and 2 at 3.04 Å) [cuboctahedron]"}, "lowest_mixture_of_other_formulas": [{"formula": "Ag7Ga2", "space_group": "P-62m", "share_of_atoms": 0.534, "formation_energy_eV_per_atom": -0.014, "structure_is_by_analogy": true}, {"formula": "Mg2Ga5", "space_group": "I4/mmm", "share_of_atoms": 0.339, "formation_energy_eV_per_atom": -0.137, "structure_is_from": "the Materials Project"}, {"formula": "Mg2Ag6Ga", "space_group": "P4_2/mnm", "share_of_atoms": 0.127, "formation_energy_eV_per_atom": -0.114, "structure_is_from": "Alexandria"}], "energy_above_that_mixture_meV_per_atom": 58}, "structure": {"cell": {"a": 18.782, "b": 3.042, "c": 5.018, "beta": 105.35}, "sites": [["Mg", "2a", 0, 0, 0], ["Ag", "4i", 0.1269, 0, 0.4536], ["Ag", "4i", 0.374, 0, 0.0495], ["Ga", "2d", 0, 0.5, 0.5], ["Ga", "4i", 0.2488, 0, 0.2476]], "relaxed_in": "r²SCAN", "before_relaxation": {"source": "a calculated one from the Alexandria database", "space_group": "C2/m", "cell": {"a": 18.915, "b": 3.079, "c": 5.089, "beta": 105.26}, "sites": [["Mg", "2a", 0, 0, 0], ["Ag", "4i", 0.1262, 0, 0.4572], ["Ag", "4i", 0.3744, 0, 0.0442], ["Ga", "2d", 0, 0.5, 0.5], ["Ga", "4i", 0.2491, 0, 0.2486]]}}, "notes_on_the_results": {"notes": ["No lower state came from starting with parallel spins."]}, "run_times": {"relaxation_and_ground_state": ["The learned potential PET-MAD, first guess at the structure, which DFT may not use (8 atoms): 10 s on 4 vCPUs (AMD EPYC).", "r²SCAN single point, 4 runs (8 atoms): from 8 s (240 k-points, light settings) to 16 s (240 k-points, spin-polarised, light settings) on 4 vCPUs (AMD EPYC), summing to 51 s.", "r²SCAN single point (8 atoms, 720 k-points): 9 s on 16 vCPUs (AMD EPYC).", "r²SCAN relaxation, 2 runs (8 atoms): 12 s (320 k-points, 6 steps) and 18 s (720 k-points, 5 steps) on 16 vCPUs (AMD EPYC).", "r²SCAN single point with band energies (8 atoms, 405 k-points, bands at 414 k-points): 13 s on 16 vCPUs (AMD EPYC).", "Together these used 18 vCPU-minutes."]}}